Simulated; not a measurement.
{"formula": "Y2CuSe", "space_group": "Cmcm", "property": "Bader charges", "method": {"name": "r²SCAN, with Bader's analysis of the density", "program": "our DFT code", "known_error": "In our tests on over 100 crystals, our DFT code's and VASP's mean charges of an element differed by 0.01 e in the median, and by about 0.3 e at most, in perchlorates, where our DFT code's match a calculation with all the electrons."}, "notes": ["Sites are numbered by element in the order of the structure's list, and are given only where an element's atoms differ by 0.05 e or more.", "A Bader charge is not an oxidation state: in a salt it's usually smaller, and in an alloy it also counts how the atoms share the space.", "Our own script averages the atoms' charges, and gives any maximum of the density on a bond between two like atoms of a non-metal or metalloid to those atoms.", "Electrons between the atoms, as in an electride, count as an atom's unless the density has a maximum there."], "values": {"mean_charges_e": {"Y": 1.62, "Cu": -1.61, "Se": -1.62}, "charges_of_unlike_sites_e": {"Y1": 1.57, "Y2": 1.66}, "mean_basin_volumes_Å3": {"Y": 17.1, "Cu": 27.2, "Se": 30.8}}, "structure": {"cell": {"a": 3.974, "b": 22.745, "c": 4.076}, "sites": [["Y", "4c", 0, 0.0657, 0.25], ["Y", "4c", 0, 0.3208, 0.25], ["Cu", "4c", 0, 0.4627, 0.25], ["Se", "4c", 0, 0.1932, 0.25]], "relaxed_in": "r²SCAN", "starting_structure": "a calculated one from the Alexandria database"}, "ground_state": {"method": "r²SCAN", "program": "our DFT code", "energy_above_hull_meV_per_atom": 13, "magnetic_order": "none"}, "run_times": {"this_property": ["Our DFT code, r²SCAN single point with Bader charges (8 atoms, 560 k-points): 27 s on 4 vCPUs (AMD EPYC)."]}}